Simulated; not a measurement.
{"formula": "PdNb3S6", "space_group": "R-3", "property": "band gap", "method": {"name": "HSE06, without phonons or spin–orbit coupling", "program": "dft", "known_error": "In our tests HSE06 left no gap in two magnets that are measured to have one of about 1 eV or more."}, "notes": ["The calculation keeps the crystal's symmetry, so it could miss a gap that needs orbitals or charges to order, or atoms to pair.", "An atomic sphere holds only a third to three quarters of a 4d or 5d ion's spin."], "caution": "Some of these results are doubtful; see the notes after them.", "structure": {"cell": {"a": 5.919, "c": 18.315}, "sites": [["Pd", "3a", 0, 0, 0], ["Nb", "3b", 0, 0, 0.5], ["Nb", "6c", 0, 0, 0.1689], ["S", "18f", 0.0012, 0.3389, 0.0836]], "relaxed_in": "r²SCAN", "starting_structure": "a calculated one from the Alexandria database"}, "values": {"band_gap_eV": 0.0, "sizes_of_the_largest_moments_within_atomic_spheres_μB": {"Nb": 0.31}}, "ground_state": {"method": "r²SCAN", "program": "dft", "energy_above_hull_meV_per_atom": 90, "band_gap_eV": 0.0, "magnetic_order": "ferromagnetic", "kind_of_order_is_decided_in_this_method": false}, "notes_on_the_results": {"notes": ["Neither spin has a gap at the Fermi level in HSE06.", "HSE06's run for the gap ends with other moments than the ground state's: the net moment per formula unit goes from 0.31 to 1.21 μB.", "The remaining notes are on the crystal's structure and ground state.", "Another structure of this formula, one from OQMD in space group P6_322, lies 85 meV per atom below the crystal.", "The magnetic order is undecided, since the lowest states are too close to rank with confidence. DFT often gives a metal weak moments that the real one lacks, so this one's may not be real."]}, "run_times": {"this_property": ["HSE06 single point with band energies, 2 runs (10 atoms, 98 k-points, bands at 10 k-points, spin-polarised): 2.1 to 2.6 min each on 16 vCPUs.", "PBEsol+U single point, 8 runs (10 atoms, 16 k-points, spin-polarised): 6 to 33 s each on 4 vCPUs (Intel Xeon), summing to 1.8 min.", "PBEsol+U search for the lowest filling of the orbitals (10 atoms, 16 k-points, spin-polarised, light settings): 68 s on 4 vCPUs (Intel Xeon).", "Together these used 86 vCPU-minutes."]}}